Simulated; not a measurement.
{"subject": "Segregation of Cu in place of Si to the coincidence interface of tetragonal WSi2(110) with Ta-terminated WC-type TaN(0001)", "series": ["Guests in place of Si at the coincidence interface of tetragonal WSi2(110) with Ta-terminated WC-type TaN(0001), in which the guest changes", "Cu in place of Si at the interfaces of WSi2 (C11b), in which the other material or the faces that meet changes"], "method": "Plane-wave PAW r²SCAN, at a cutoff of 510 eV, with no spin–orbit coupling, zero-point energy or entropy. The periodic cell has 135 sites and one guest for every 0.71 nm² of the interface, 9.0 Å from its images. Its size is fixed, and its second interface, whose atoms are held, is 13.7 Å away across the WSi2. The learned potential PET-MAD proposed forms at the interface from 80 starts. r²SCAN relaxed 6 of those forms, mostly the likeliest to be lowest. The perfect crystal, in a cell of 81 sites, was searched likewise. Throughout, the perfect crystal included, the guest replaces one Si atom. It may prefer another sort of site, which isn't compared here. A guest beside a vacancy wasn't tried, and a large one may lie lower there. Nor was it tried on the sites of the TaN or inside that, where it may lie lower. Relaxations ran to 0.015 eV/Å, looser than the program's default, on 6 k-points with a Gaussian smearing of 0.25 eV. Each energy is a single point on 34 k-points, at a smearing of 0.15 eV, with a search for lower electronic states, extrapolated to no smearing. In those the program solves a few k-points and interpolates to the rest, which isn't its default, and the search's trials take a coarser mesh. The other cells' meshes are about as dense. The other methods are such single points on r²SCAN's lowest structures, scaled to their own volume of WSi2: PBEsol (480 eV, lengths × 0.9988) and RPBE (480 eV, lengths × 1.011). Neighbours are an element's atoms up to 1.25 times as far as its nearest. A segregation energy is a form's energy less that of the guest's lowest form in the perfect crystal, so a negative one means that the interface binds it. The perfect crystal's lowest form was also relaxed in r²SCAN in a cell of 432 sites. That changes its lowest energy by -0.34 eV in r²SCAN, -0.28 eV in PBEsol and -0.27 eV in RPBE, and the segregation energies count from there. Whether the guest would dissolve or precipitate isn't tested.", "known_errors": "In our tests on 6 cases at interfaces, twice the area moved the lowest segregation energy by 0.04 eV on average (8% of the mean size, and at most 0.11 eV), and the change in the work of separation by 0.07 eV on average (8% of the mean size, and at most 0.18 eV). Harder searches on other potentials found a form over 0.05 eV lower, in the bulk or at the interface, in none of 20 random cases, and on the faces in 4 of 20. None of those tests had a compound wire or SiO2. In MoSi2 and WSi2 a defect's energy can converge slowly with the cell's size. So a weak binding's sign may differ at a lower coverage. ", "lab_check": "Too few measurements could be compared to pass or fail our segregation energies at interfaces. Against the only one, a loosely measured enthalpy at Al's interface with Al₂O₃, r²SCAN bound the guest too weakly, by 57% of the measured size.", "clean_interface": {"method": "r²SCAN", "surface_cells_of_wire_and_partner": [4, 9], "angle_between_their_shortest_lattice_vectors_deg": 0.2, "wire_strain_percent": 0, "partner_principal_strains_percent": [3.1, 2.3], "wire_thickness_A": 13.7, "partner_thickness_A": 11.0, "wire_atoms_in_a_full_layer": 12, "wire_atoms_added_at_the_interface": 0, "wires_outer_layers": [{"atoms": 12, "spacing_from_the_partners_first_layer_A": 2.37}], "pairs_across_the_interface": {"Si-N": {"shortest_A": 3.71}, "Si-Ta": {"shortest_A": 2.53, "within_3.37_A": {"pairs_per_nm2": 26.8, "mean_A": 2.85}}, "W-N": {"shortest_A": 3.86}, "W-Ta": {"shortest_A": 2.58, "within_3.98_A": {"pairs_per_nm2": 24.0, "mean_A": 3.27}}}, "work_of_separation_J_m2": 4.76, "work_of_parting_one_layer_within_the_wire_J_m2": 4.04, "found_by": "learned potentials' searches over translations and the number of the wire's formula units, with the lowest forms relaxed in r²SCAN. The orientation and termination were chosen, and the interface was kept sharp."}, "in_the_perfect_crystal": [{"form": "in place of Si", "r²SCAN": {"site_without_the_guest": {"neighbours": "9 Si at a mean 2.88 Å and 5 W at a mean 2.61 Å", "Voronoi_volume_A3": 13.4}, "guest_to_neighbours_A": {"Si": [2.51, 2.52, 2.52, 2.52, 2.52], "W": [2.65, 2.7, 2.7, 2.7, 2.7]}, "guest_Voronoi_volume_A3": 13.1, "largest_move_of_the_host_A": 0.1, "guest_Bader_charge_e": -0.18, "guest_Hirshfeld_moment_muB": 0.0}, "PBEsol": {"guest_Hirshfeld_moment_muB": 0.0}, "RPBE": {"guest_Hirshfeld_moment_muB": 0.0}}], "at_the_interface": [{"form": "in place of Si, 1.0 Å from the plane", "such_places_per_nm2": 1.41, "r²SCAN": {"site_without_the_guest": {"neighbours": "4 Si at a mean 2.63 Å, 4 W at a mean 2.70 Å and 3 Ta at a mean 2.85 Å", "Voronoi_volume_A3": 14.4}, "guest_to_neighbours_A": {"Si": [2.39, 2.45, 2.57, 2.76], "Ta": [2.67, 2.68, 3.11], "W": [2.72, 2.73, 2.74, 2.86]}, "guest_Voronoi_volume_A3": 14.1, "largest_move_of_the_host_A": 0.16, "guest_Bader_charge_e": -0.32, "guest_Hirshfeld_moment_muB": 0.0, "segregation_energy_eV": -0.64}, "PBEsol": {"guest_Hirshfeld_moment_muB": 0.0}, "RPBE": {"guest_Hirshfeld_moment_muB": 0.0}}, {"form": "in place of Si, 1.1 Å from the plane", "such_places_per_nm2": 1.41, "r²SCAN": {"site_without_the_guest": {"neighbours": "4 Si at a mean 2.63 Å, 4 W at a mean 2.64 Å and 2 Ta at a mean 2.75 Å", "Voronoi_volume_A3": 14.3}, "guest_to_neighbours_A": {"Si": [2.37, 2.52, 2.55, 2.74], "Ta": [2.59, 2.83], "W": [2.67, 2.72, 2.78, 2.79]}, "guest_Voronoi_volume_A3": 14.2, "largest_move_of_the_host_A": 0.16, "guest_Bader_charge_e": -0.29, "guest_Hirshfeld_moment_muB": 0.0, "segregation_energy_eV": -0.58}}, {"form": "in place of Si, 1.1 Å from the plane (the roomiest site)", "such_places_per_nm2": 1.41, "r²SCAN": {"site_without_the_guest": {"neighbours": "4 Si at a mean 2.64 Å, 4 W at a mean 2.67 Å and 2 Ta at a mean 2.77 Å", "Voronoi_volume_A3": 14.6}, "guest_to_neighbours_A": {"Si": [2.46, 2.53, 2.58, 2.68], "Ta": [2.61, 2.8], "W": [2.64, 2.69, 2.82, 2.84]}, "guest_Voronoi_volume_A3": 14.3, "largest_move_of_the_host_A": 0.14, "guest_Bader_charge_e": -0.25, "guest_Hirshfeld_moment_muB": 0.0, "segregation_energy_eV": -0.34}}, {"form": "in place of Si, 1.4 Å from the plane", "such_places_per_nm2": 1.41, "r²SCAN": {"site_without_the_guest": {"neighbours": "4 W at a mean 2.58 Å, 6 Si at a mean 2.72 Å and 1 Ta at a mean 2.53 Å", "Voronoi_volume_A3": 13.3}, "guest_to_neighbours_A": {"Si": [2.39, 2.39, 2.46, 2.51, 2.96], "Ta": [2.52], "W": [2.53, 2.69, 2.71, 2.72]}, "guest_Voronoi_volume_A3": 12.8, "largest_move_of_the_host_A": 0.19, "guest_Bader_charge_e": -0.42, "guest_Hirshfeld_moment_muB": 0.0, "segregation_energy_eV": -0.32}}, {"form": "in place of Si, 3.5 Å from the plane", "such_places_per_nm2": 1.41, "r²SCAN": {"site_without_the_guest": {"neighbours": "5 Si at a mean 2.58 Å and 5 W at a mean 2.61 Å", "Voronoi_volume_A3": 13.1}, "guest_to_neighbours_A": {"Si": [2.33, 2.47, 2.5, 2.54, 2.56], "W": [2.64, 2.68, 2.69, 2.69, 2.74]}, "guest_Voronoi_volume_A3": 12.8, "largest_move_of_the_host_A": 0.14, "guest_Bader_charge_e": -0.21, "guest_Hirshfeld_moment_muB": 0.0, "segregation_energy_eV": -0.04}}, {"form": "in place of Si, 3.5 Å from the plane (the tightest site)", "such_places_per_nm2": 1.41, "r²SCAN": {"site_without_the_guest": {"neighbours": "5 Si at a mean 2.58 Å and 5 W at a mean 2.60 Å", "Voronoi_volume_A3": 13.1}, "guest_to_neighbours_A": {"Si": [2.34, 2.46, 2.49, 2.53, 2.56], "W": [2.64, 2.68, 2.68, 2.69, 2.7]}, "guest_Voronoi_volume_A3": 12.8, "largest_move_of_the_host_A": 0.14, "guest_Bader_charge_e": -0.21, "guest_Hirshfeld_moment_muB": 0.0, "segregation_energy_eV": 0.02}}], "lowest_form": {"segregation_energy_eV": {"r²SCAN": -0.64, "PBEsol": -0.58, "RPBE": -0.55}, "agreement": "The methods agree on the sign. In r²SCAN, PBEsol and RPBE the interface binds the guest. They span 0.09 eV, or 14% of the largest."}, "cohesion": {"method": "The cell is parted between its two materials by 13 Å of vacuum, with a dipole correction, and relaxed. The change in the work of separation is the guest's energy on the faces less that in its lowest form at the interface (Rice and Wang's measure), so a positive one strengthens it and a negative one embrittles it. This is ideal brittle parting, with no plasticity, and it matters only as far as the guest gathers there. r²SCAN relaxed 3 of the potential's forms on the faces. The two materials stay joined at the cell's second interface.", "lab_check": "This sort missed its lab check, of the sign of a guest's effect on adhesion. With the guest in the lowest form that counted on either face, r²SCAN (in some cases r²SCAN+rVV10) had the right sign in 12 of 13 cases where it lowers a measured adhesion, and in 6 of 11 where it raises one (3 of 11 before we found values on oxides' faces unsound, and stopped counting them). With the guest kept on the wire's face those were 9 of 13 and 9 of 11. Most of the measurements are loose, and a bare face can be far more reactive than a real one.", "doubts": ["Some of these results are doubtful; see the notes after them."], "with_the_guest_on_the_face_of_the_wire": {"form": "in place of Si, 0.2 Å beyond the outermost plane of the face of WSi2", "r²SCAN": {"site_without_the_guest": {"neighbours": "4 Si at a mean 2.62 Å and 4 W at a mean 2.62 Å"}, "guest_to_neighbours_A": {"Si": [2.49, 2.64, 2.64, 2.77], "W": [2.64, 2.67, 2.67, 2.88]}, "largest_move_of_the_host_A": 0.07, "guest_Bader_charge_e": -0.04, "guest_Hirshfeld_moment_muB": 0.0, "change_in_work_function_eV": 0.04, "segregation_energy_eV": -0.44}, "PBEsol": {"guest_Hirshfeld_moment_muB": 0.0}, "RPBE": {"guest_Hirshfeld_moment_muB": 0.0}, "change_in_work_of_separation_eV_per_guest": {"r²SCAN": 0.2, "PBEsol": 0.2, "RPBE": 0.08}, "at_this_coverage": {"r²SCAN": {"J_m2": 0.05, "percent_of_the_clean_work": 0.9}}, "agreement": "The methods agree on the sign. In r²SCAN, PBEsol and RPBE it raises the work of separation of the interface. They span 0.12 eV, or 60% of the largest."}, "with_the_guest_on_the_face_of_the_other_material": {"form": "1.9 Å beyond the outermost plane of the face of TaN, with one Si site left empty on the other face", "r²SCAN": {"site_without_the_guest": {"neighbours": "4 Si at a mean 2.62 Å and 4 W at a mean 2.62 Å"}, "guest_to_neighbours_A": {"Ta": [2.59, 2.59, 2.59], "N": [3.33]}, "largest_move_of_the_host_A": 0.07, "guest_Bader_charge_e": -0.45, "guest_Hirshfeld_moment_muB": 0.08, "change_in_work_function_eV": -0.44, "segregation_energy_eV": 0.15}, "PBEsol": {"guest_Hirshfeld_moment_muB": 0.0}, "RPBE": {"guest_Hirshfeld_moment_muB": 0.0}, "change_in_work_of_separation_eV_per_guest": {"r²SCAN": 0.79, "PBEsol": 1.03, "RPBE": 0.48}, "at_this_coverage": {"r²SCAN": {"J_m2": 0.18, "percent_of_the_clean_work": 3.8}}, "agreement": "The methods agree on the sign. In r²SCAN, PBEsol and RPBE it raises the work of this parting, which isn't the easiest. They span 0.55 eV, or 53% of the largest."}, "notes_on_the_results": {"doubts": ["In r²SCAN, on the faces, the cell without the guest is magnetic, which may be an artefact.", "The clean WSi2 parts more easily within itself, so this isn't where the joint would break, and its own atoms may also gain by staying on the other face."]}}, "structure": {"about": "The lowest form at the interface, relaxed in r²SCAN, in Å, from the guest outwards. The interface is normal to z.", "cell": [[9.029, 0.0, 0.0], [4.46, 7.851, 0.0], [-0.123, 0.212, 24.719]], "atoms": "Cu 0.00 0.00 0.00; Si 2.11 1.11 -0.13; Si -2.16 1.13 -0.15; Si 0.01 -2.52 -0.51; Ta -1.55 -0.31 2.16; Ta 1.54 -0.33 2.17; W -2.29 -1.44 -0.26; W 2.30 -1.44 -0.29; W -0.03 2.73 -0.28; Si -1.11 -0.70 -2.43; W 1.13 0.61 -2.56; Ta -0.01 2.16 2.23; Si -1.13 1.90 -2.46; Si 1.16 -2.01 -2.58; Ta -0.01 -2.91 1.99; N -0.02 0.48 3.64; Si 1.11 3.22 -2.50; W -3.38 0.60 -2.55; Ta 2.95 2.32 2.10; Si 3.37 -0.73 -2.58; W -1.10 -3.35 -2.55; Ta -3.03 2.33 2.10; N -1.52 -2.08 3.52; N 1.52 -2.08 3.53; Si 4.47 -0.08 -0.49; Si 2.33 3.84 -0.19; Si 3.36 1.89 -2.51; Si -3.37 -2.03 -2.52; N 3.00 0.55 3.56; N -3.04 0.55 3.56; Ta -3.09 -2.96 2.07; Si 0.01 -0.05 -4.78; Ta -4.51 -0.30 2.03; N 1.47 3.15 3.58; N -1.54 3.15 3.57; W 4.49 2.50 -0.27; Ta 1.49 -0.35 4.99; Si -4.53 -2.60 -0.19; Ta -1.52 -0.35 5.00; Si 2.24 1.25 -4.78; W -0.01 2.56 -4.81; Si -2.26 1.25 -4.80; W -2.24 -1.37 -4.80; Ta -0.03 2.26 5.01; Si 0.01 -2.68 -4.81; W 2.27 -1.36 -4.83; Ta 0.00 -2.96 4.94; N -4.51 -2.09 3.55; Ta 2.98 2.28 4.98; Ta -3.04 2.28 4.97; N -0.03 0.52 6.44; N 4.48 3.14 3.52; Ta -3.01 -2.96 4.97; Si -2.27 3.87 -4.80; Si 2.24 3.87 -4.81; Si -4.49 -0.05 -4.81; Ta -4.53 -0.34 4.96; N 1.49 -2.10 6.39; N -1.51 -2.09 6.41; Si 5.62 3.20 -2.51; Ta -5.94 -2.97 2.10; W -5.63 -3.33 -2.56; W 4.50 2.56 -4.81; N 3.00 0.53 6.41; Si -4.50 -2.68 -4.80; N -3.04 0.52 6.42; W 1.14 0.60 -7.07; Si -1.13 -0.71 -7.06; N 1.47 3.14 6.43; N -1.55 3.14 6.41; Si -1.12 1.92 -7.08; Si 1.17 -2.01 -7.09; Si 6.66 3.87 -0.20; Si 1.10 3.22 -7.08; W -3.38 0.61 -7.08; Si 3.39 -0.72 -7.09; W -1.09 -3.32 -7.09; Ta 1.48 -0.35 7.83; Ta -1.53 -0.35 7.87; Si -3.36 -2.01 -7.06; Si 3.40 1.92 -7.07; N -4.52 -2.09 6.40; Ta -0.04 2.26 7.86; Ta -6.02 -2.96 4.96; Ta -0.01 -2.97 7.81; N 4.47 3.14 6.40; Ta 2.98 2.26 7.86; Ta -3.04 2.26 7.84; Ta -3.01 -2.97 7.85; Ta -4.53 -0.36 7.84; Si 0.03 -0.04 -9.30; N -0.02 0.52 9.29; N 1.44 -2.08 9.18; Si 5.63 3.22 -7.07; W -5.61 -3.32 -7.09; N -1.52 -2.12 9.29; Si 2.24 1.25 -9.30; W 0.00 2.56 -9.35; W -2.24 -1.35 -9.34; Si -2.26 1.27 -9.36; W 2.29 -1.36 -9.37; Si 0.04 -2.66 -9.38; N 3.01 0.51 9.26; N -3.05 0.51 9.30; N -1.55 3.14 9.25; N 1.47 3.14 9.27; Ta -6.03 -2.97 7.81; Si 4.53 -0.05 -9.36; Si -2.21 -3.96 -9.36; Si 2.32 -3.97 -9.40; N -4.54 -2.12 9.25; W 4.52 2.59 -9.35; Si -4.48 -2.67 -9.37; N 4.47 3.12 9.25; Ta 1.51 -0.33 10.67; Ta -1.52 -0.40 10.80; Ta -0.01 2.34 10.72; Ta -0.02 -3.01 10.64; Ta -3.00 2.23 10.70; Ta 3.02 2.26 10.79; Si -1.06 -0.70 -11.41; Ta -3.06 -3.06 10.75; Ta -4.52 -0.42 10.72; W 1.11 0.60 -11.59; Si -1.15 1.87 -11.69; Si 3.36 1.90 -11.40; Si 1.22 -2.03 -11.86; W -3.42 0.64 -11.61; W -1.10 -3.28 -11.62; Si 1.18 3.15 -11.71; Si 3.32 -0.67 -11.72; Si -3.31 -1.91 -11.70; Ta -6.15 -2.91 10.60; W -5.48 -3.37 -11.60; Si 5.61 3.29 -11.75"}, "run_times": ["relaxations with the learned potential PET-MAD, which propose the guest's sites, 3 runs (81 to 135 atoms): 65 to 260 s each on 16 vCPUs (AMD EPYC).", "r²SCAN relaxation, 11 runs (81 to 135 atoms): 66 to 1,622 s each on 8 vCPUs (AMD EPYC, AMD EPYC 9755, Intel Xeon).", "r²SCAN single point, with a search for lower electronic states, in the DFT code, 4 runs (81 atoms): 256 to 464 s each on 8 vCPUs (AMD EPYC, AMD EPYC 9755).", "PBEsol stresses of the perfect crystal, for its lattice, in the DFT code (3 atoms): 22 s on 16 vCPUs (AMD EPYC).", "PBEsol single point, with a search for lower electronic states, in the DFT code, 4 runs (81 atoms): 102 to 365 s each on 8 vCPUs (AMD EPYC, Intel Xeon).", "RPBE stresses of the perfect crystal, for its lattice, in the DFT code (3 atoms): 25 s on 16 vCPUs (AMD EPYC).", "RPBE single point, with a search for lower electronic states, in the DFT code, 4 runs (81 atoms): 131 to 335 s each on 8 vCPUs (AMD EPYC, Intel Xeon Platinum 8259CL).", "r²SCAN single point, with a search for lower electronic states, in the DFT code, 7 runs (135 atoms): 603 to 1,153 s each on 16 vCPUs (AMD EPYC, Intel Xeon, Intel Xeon 6975P-C).", "PBEsol single point, with a search for lower electronic states, in the DFT code (135 atoms): 325 s on 16 vCPUs (AMD EPYC).", "PBEsol single point, with a search for lower electronic states, in the DFT code, 2 runs (135 atoms): 25 to 65 s each on one H200.", "RPBE single point, with a search for lower electronic states, in the DFT code (135 atoms): 386 s on 16 vCPUs (Intel Xeon).", "RPBE single point, with a search for lower electronic states, in the DFT code, 2 runs (135 atoms): 36 to 62 s each on one H200.", "r²SCAN relaxation, in which at least one calculation stopped for want of memory, 5 runs: 658 to 1,186 s each on 8 vCPUs (AMD EPYC, AMD EPYC 9755, Intel Xeon).", "r²SCAN relaxation (135 atoms): 15 s on one H200.", "r²SCAN relaxation, 3 runs (135 atoms): 265 to 568 s each on 16 vCPUs (AMD EPYC, Intel Xeon).", "r²SCAN relaxation, 2 runs (135 to 432 atoms): 16 s each on one H100.", "r²SCAN single point, with a search for lower electronic states, in the DFT code (135 atoms): 140 s on one H200.", "r²SCAN single point, with a search for lower electronic states, in the DFT code, in which at least one calculation stopped for want of memory, 2 runs: 333 to 353 s each on 16 vCPUs (AMD EPYC 9755, Intel Xeon Platinum 8488C).", "r²SCAN single point, with a search for lower electronic states, in the DFT code, 4 runs (135 to 432 atoms): 49 to 205 s each on one H100.", "PBEsol single point, with a search for lower electronic states, in the DFT code, 4 runs (135 to 432 atoms): 25 to 61 s each on one H100.", "RPBE single point, with a search for lower electronic states, in the DFT code, 4 runs (135 to 432 atoms): 29 to 77 s each on one H100."]}